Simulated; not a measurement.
{"material": "amorphous SiO₂/largely crystalline HfO₂ with an oxide layer of 75% Y and 25% Ge", "family": "dipole layers between amorphous silica and largely crystalline hafnia", "design": {"dopant": "Y", "codopant": "Ge", "share": 25}, "added_cations_1e14_per_cm2": {"Ge": 1.81, "Y": 5.44}, "method": "Learned potentials made this structure. NEP89 quenched the two films, and PET-MAD relaxed them, and then, with every mass set to 25 u, melted the middle of the stack at 5000 K, held it at 3200 K for 4.5 ps, cooled it to 1400 K in 9 ps and then to 100 K, and relaxed it. r²SCAN at 500 eV (PAW, Γ point, dipole correction) then relaxed it for up to 12 steps, towards 0.12 eV/Å. Atoms tagged 0 stayed where the potentials put them, and those tagged 2 moved as one body. The undoped stacks' and crystalline oxides' values were calculated beforehand in the DFT code, with the same PAW files. A threshold shift is the vacuum step of a blank, which is the same stack with a layer of HfO₂, less this stack's.", "check_against_measurements": "This method missed its check: for six elements, differences between mean shifts were 0.32 V off, where 0.25 was allowed and predicting no change gives 0.44. That supports a large change's direction, and not its size. The other quantities are unchecked. No measured shift was compared for Ge. Measured with Y alone, in other stacks: −0.14 V for 0.1 nm of its oxide, and −0.22 V for 0.7 nm (Zheng et al., IEEE Transactions on Electron Devices, 2022).", "limits": "There is no silicon channel, gate metal or fixed charge, and the layer was put at the interface by hand. The potentials have no explicit long-range electrostatics. PET-MAD's energies favour large dipoles more than r²SCAN's do, so it probably exaggerates differences between layers. The slab's free faces can set its gap. The melt's height is fixed by an assumed volume for each oxide, which the added thickness mostly repeats.", "note": "This is one small glass. Its step scatters from glass to glass by 0.6 to 1.2 V, depending on the layer, so only the mean of many is a prediction. A state's shares are as the DFT code divides it among the atoms, and another division would give other shares.", "zero_of_the_shifts": "The blank only adds HfO₂ to HfO₂, which should shift nothing, yet its vacuum step lies 0.26 ± 0.05 V from that of the stack with no layer, for an unknown cause. So the zero of these shifts is unsure by about that much, and those from the blank were mostly more negative than the measured ones.", "threshold_shift_of_all_cells_V": {"mean": -0.322, "standard_error": 0.075, "cells": 128, "mean_from_the_stack_with_no_layer": -0.057}, "r2SCAN": {"vacuum_step_hafnia_less_silica_eV": -1.78, "slab_gap_eV": 4.229, "highest_filled_state_shares": {"O": 0.95, "Si": 0.03, "Hf": 0.01, "Y": 0.02, "Ge": 0.0}, "lowest_empty_state_shares": {"O": 0.44, "Si": 0.02, "Hf": 0.47, "Y": 0.05, "Ge": 0.01}, "threshold_shift_V": 0.236, "largest_force_left_eV_per_angstrom": 0.119, "dopants": {"Ge": {"effective_coordination_number": 4.27, "oxygen_bond_angstrom": 1.783, "share_of_its_oxygens_on_Si": 0.56, "share_of_its_oxygens_on_Hf": 0.33}, "Y": {"effective_coordination_number": 5.77, "oxygen_bond_angstrom": 2.279, "share_of_its_oxygens_on_Si": 0.48, "share_of_its_oxygens_on_Hf": 0.59}}, "Si_O_Si_bridges": 40, "oxygens_on_one_Si": 16, "O_O_bonds": 0}, "structure_from_the_learned_potentials": {"cell_angstrom": [10.5, 10.5, 29.0], "elements": "O Si Si Si O O O Si O O O O O O O Si O O Si Si O O Si O O Si O O Si O Si O Si O Si O O O Si O O O O O Si Si O O O Si O O O O Si O O Si O O O O O Si O Si O Si Si Si O O O O O Hf O Hf O O Hf Hf Hf Hf Hf O O O Hf O O O O Hf O Hf O O O O O O O O O O O O O Hf O Hf Hf O Hf Hf O O O O Hf Hf O O O Hf O O Hf O Hf Hf Hf O O O Hf O O O O Hf O O O Y Ge O Ge O Y Y O O O O O O Y O O O O Y Y", "tags": "111010100110101011000100100011101000011111101111011010101000010100111010111121111111212121222221221212221222122122211111211122211122221122122121111111111111111111111", "positions_angstrom": [[8.431, 7.558, 16.247], [5.808, 9.097, 10.058], [9.828, 8.389, 16.404], [6.634, 8.382, 7.313], [2.804, 8.057, 13.866], [3.826, 2.789, 8.628], [6.533, 8.488, 11.359], [9.465, 2.589, 8.081], [0.504, 2.255, 7.617], [7.966, 4.244, 10.96], [2.944, 4.078, 14.633], [0.215, 10.23, 7.574], [4.541, 8.174, 9.624], [9.564, 5.928, 5.893], [5.229, 0.03, 10.565], [0.152, 10.073, 5.939], [0.293, 2.832, 11.696], [0.587, 2.033, 15.889], [8.408, 1.641, 5.644], [4.251, 2.934, 7.088], [5.741, 6.997, 7.315], [2.833, 9.568, 10.987], [5.97, 5.375, 7.236], [7.142, 5.053, 6.172], [0.718, 5.811, 10.273], [5.689, 0.572, 5.906], [8.088, 7.968, 6.77], [10.138, 7.206, 8.204], [10.36, 1.656, 10.68], [10.212, 4.187, 14.398], [6.55, 4.553, 10.299], [8.391, 1.663, 7.279], [3.958, 3.025, 10.215], [6.766, 9.087, 8.755], [2.854, 0.858, 5.952], [1.548, 0.157, 5.28], [4.211, 0.313, 5.236], [1.091, 0.997, 9.803], [0.501, 7.295, 9.527], [5.994, 5.941, 10.98], [5.466, 3.374, 10.64], [9.496, 9.203, 13.283], [2.988, 4.305, 10.393], [4.683, 4.481, 6.789], [6.756, 6.988, 11.934], [3.074, 8.136, 10.27], [4.074, 10.401, 13.071], [9.301, 2.265, 9.626], [3.076, 2.492, 6.027], [3.55, 9.394, 14.269], [1.66, 4.847, 12.526], [6.43, 4.784, 8.672], [1.954, 7.887, 9.125], [9.149, 4.119, 7.684], [9.726, 1.064, 15.676], [2.651, 0.53, 7.562], [2.928, 6.839, 11.253], [9.586, 7.378, 6.67], [9.504, 0.503, 5.245], [8.792, 3.213, 5.245], [6.974, 1.133, 5.055], [3.454, 1.785, 11.202], [6.045, 9.573, 6.4], [3.881, 0.218, 11.483], [5.433, 1.809, 6.943], [8.686, 4.574, 6.19], [9.578, 0.519, 11.511], [10.082, 0.218, 13.025], [2.128, 5.43, 11.116], [1.196, 0.878, 8.196], [0.043, 6.681, 13.06], [10.424, 8.464, 5.773], [6.791, 5.48, 18.197], [3.179, 5.557, 18.228], [8.535, 2.828, 20.285], [8.284, 6.803, 18.554], [10.134, 1.409, 22.13], [3.106, 4.289, 19.864], [4.8, 8.095, 20.291], [1.385, 8.146, 20.044], [3.649, 4.37, 16.437], [10.109, 4.33, 19.883], [10.19, 9.447, 19.816], [8.538, 1.689, 18.576], [6.634, 5.188, 23.518], [1.386, 2.833, 20.331], [4.885, 9.14, 23.882], [4.894, 2.915, 16.67], [4.886, 7.772, 22.412], [3.42, 8.471, 17.912], [3.13, 3.937, 21.932], [6.634, 6.655, 22.124], [10.137, 3.937, 21.935], [10.134, 5.186, 23.521], [3.132, 1.408, 22.127], [10.329, 3.995, 16.375], [4.881, 3.89, 23.883], [1.387, 9.136, 23.884], [4.911, 0.121, 19.894], [10.133, 6.656, 22.128], [4.748, 2.813, 20.196], [1.386, 3.89, 23.895], [1.383, 1.079, 23.945], [8.384, 1.083, 23.944], [3.004, 0.443, 18.139], [8.38, 6.334, 23.942], [6.641, 3.935, 21.935], [4.885, 1.081, 23.937], [4.933, 5.277, 20.099], [4.884, 2.522, 22.411], [6.641, 9.185, 21.929], [3.162, 9.499, 19.82], [1.383, 7.771, 22.409], [1.383, 6.333, 23.942], [8.385, 7.773, 22.41], [1.399, 1.598, 18.734], [8.469, 8.052, 20.249], [10.354, 8.3, 10.624], [9.818, 9.964, 16.01], [1.47, 0.148, 20.177], [10.134, 10.433, 23.515], [4.784, 1.806, 18.301], [8.39, 5.388, 20.108], [9.796, 5.48, 17.9], [3.136, 6.657, 22.128], [6.636, 10.436, 23.514], [10.136, 9.186, 21.928], [10.252, 0.459, 18.424], [6.624, 4.179, 19.822], [10.278, 3.0, 18.308], [1.383, 2.524, 22.418], [8.386, 2.526, 22.416], [3.133, 10.433, 23.514], [8.389, 3.891, 23.893], [9.286, 1.152, 14.114], [6.685, 8.15, 18.255], [3.133, 5.185, 23.519], [6.638, 1.407, 22.124], [6.706, 2.538, 18.564], [4.886, 6.333, 23.945], [8.387, 9.14, 23.885], [6.49, 9.4, 19.836], [3.133, 9.185, 21.927], [4.802, 6.017, 16.217], [6.41, 6.874, 13.473], [1.332, 6.732, 18.08], [9.709, 7.895, 12.192], [8.638, 1.893, 16.546], [3.96, 9.827, 16.794], [1.128, 0.564, 13.22], [1.512, 2.713, 13.656], [9.692, 4.738, 12.156], [5.429, 0.119, 17.322], [2.856, 10.302, 15.483], [0.646, 7.564, 15.978], [2.907, 3.018, 18.233], [8.39, 6.779, 11.782], [1.472, 4.999, 16.46], [4.949, 6.736, 18.473], [9.96, 8.269, 18.104], [8.139, 0.041, 19.649], [4.837, 8.955, 15.297], [1.287, 5.375, 19.912], [1.718, 6.266, 14.354], [6.312, 7.354, 15.461]]}, "structure_after_r2SCAN": {"cell_angstrom": [10.5, 10.5, 29.0], "elements": "O Si Si Si O O O Si O O O O O O O Si O O Si Si O O Si O O Si O O Si O Si O Si O Si O O O Si O O O O O Si Si O O O Si O O O O Si O O Si O O O O O Si O Si O Si Si Si O O O O O Hf O Hf O O Hf Hf Hf Hf Hf O O O Hf O O O O Hf O Hf O O O O O O O O O O O O O Hf O Hf Hf O Hf Hf O O O O Hf Hf O O O Hf O O Hf O Hf Hf Hf O O O Hf O O O O Hf O O O Y Ge O Ge O Y Y O O O O O O Y O O O O Y Y", "tags": "111010100110101011000100100011101000011111101111011010101000010100111010111121111111212121222221221212221222122122211111211122211122221122122121111111111111111111111", "positions_angstrom": [[8.5, 7.765, 16.25], [5.804, 9.155, 10.048], [9.9, 8.591, 16.391], [6.634, 8.382, 7.313], [2.873, 8.182, 13.862], [3.826, 2.789, 8.628], [6.509, 8.566, 11.371], [9.465, 2.589, 8.081], [0.504, 2.255, 7.617], [7.979, 4.312, 10.963], [2.986, 4.229, 14.628], [0.215, 10.23, 7.574], [4.54, 8.232, 9.617], [9.564, 5.928, 5.893], [5.234, 0.099, 10.532], [0.152, 10.073, 5.939], [0.335, 2.914, 11.684], [0.647, 2.222, 15.896], [8.408, 1.641, 5.644], [4.251, 2.934, 7.088], [5.741, 6.997, 7.315], [2.845, 9.637, 10.988], [5.97, 5.375, 7.236], [7.142, 5.053, 6.172], [0.747, 5.876, 10.254], [5.689, 0.572, 5.906], [8.088, 7.968, 6.77], [10.138, 7.206, 8.204], [10.399, 1.724, 10.68], [10.263, 4.335, 14.397], [6.563, 4.607, 10.301], [8.391, 1.663, 7.279], [3.972, 3.082, 10.203], [6.766, 9.087, 8.755], [2.854, 0.858, 5.952], [1.548, 0.157, 5.28], [4.211, 0.313, 5.236], [1.109, 1.029, 9.802], [0.529, 7.356, 9.502], [6.026, 6.01, 10.97], [5.468, 3.446, 10.657], [9.576, 9.294, 13.289], [3.006, 4.371, 10.361], [4.683, 4.481, 6.789], [6.806, 7.064, 11.9], [3.079, 8.21, 10.262], [4.132, 10.5, 13.049], [9.324, 2.311, 9.636], [3.076, 2.492, 6.027], [3.601, 9.528, 14.263], [1.696, 4.938, 12.514], [6.43, 4.784, 8.672], [1.978, 7.953, 9.099], [9.149, 4.119, 7.684], [9.792, 1.261, 15.665], [2.651, 0.53, 7.562], [2.934, 6.912, 11.244], [9.586, 7.378, 6.67], [9.504, 0.503, 5.245], [8.792, 3.213, 5.245], [6.974, 1.133, 5.055], [3.464, 1.859, 11.204], [6.045, 9.573, 6.4], [3.898, 0.294, 11.462], [5.433, 1.809, 6.943], [8.686, 4.574, 6.19], [9.628, 0.597, 11.532], [10.146, 0.318, 13.04], [2.153, 5.496, 11.092], [1.196, 0.878, 8.196], [0.055, 6.769, 13.04], [10.424, 8.464, 5.773], [6.86, 5.717, 18.172], [3.247, 5.783, 18.203], [8.602, 3.093, 20.258], [8.346, 7.05, 18.543], [10.193, 1.701, 22.11], [3.166, 4.534, 19.838], [4.859, 8.351, 20.271], [1.449, 8.401, 20.03], [3.702, 4.574, 16.408], [10.166, 4.587, 19.857], [10.256, 9.693, 19.792], [8.596, 1.932, 18.56], [6.693, 5.48, 23.498], [1.444, 3.093, 20.308], [4.944, 9.432, 23.863], [4.966, 3.141, 16.64], [4.945, 8.064, 22.392], [3.475, 8.695, 17.904], [3.189, 4.23, 21.912], [6.693, 6.948, 22.104], [10.196, 4.229, 21.915], [10.193, 5.479, 23.501], [3.191, 1.7, 22.107], [10.392, 4.206, 16.362], [4.94, 4.183, 23.863], [1.446, 9.429, 23.864], [4.971, 0.375, 19.87], [10.192, 6.948, 22.108], [4.807, 3.068, 20.173], [1.445, 4.182, 23.875], [1.442, 1.372, 23.925], [8.443, 1.375, 23.924], [3.06, 0.672, 18.103], [8.439, 6.627, 23.922], [6.7, 4.228, 21.915], [4.944, 1.373, 23.917], [4.997, 5.529, 20.074], [4.944, 2.814, 22.391], [6.7, 9.477, 21.909], [3.225, 9.754, 19.799], [1.442, 8.063, 22.39], [1.442, 6.625, 23.922], [8.444, 8.066, 22.39], [1.46, 1.835, 18.713], [8.532, 8.32, 20.23], [10.419, 8.38, 10.608], [9.891, 10.165, 16.009], [1.54, 0.411, 20.16], [10.193, 10.726, 23.495], [4.852, 2.048, 18.269], [8.449, 5.66, 20.106], [9.853, 5.71, 17.882], [3.195, 6.949, 22.108], [6.695, 10.729, 23.494], [10.195, 9.478, 21.908], [10.308, 0.697, 18.424], [6.688, 4.436, 19.794], [10.337, 3.231, 18.29], [1.442, 2.816, 22.399], [8.445, 2.818, 22.397], [3.192, 10.725, 23.494], [8.448, 4.183, 23.874], [9.355, 1.289, 14.102], [6.748, 8.385, 18.242], [3.192, 5.478, 23.499], [6.697, 1.7, 22.104], [6.768, 2.786, 18.547], [4.945, 6.626, 23.925], [8.446, 9.432, 23.865], [6.546, 9.648, 19.81], [3.192, 9.477, 21.907], [4.85, 6.223, 16.189], [6.528, 6.933, 13.46], [1.408, 6.967, 18.054], [9.746, 7.995, 12.166], [8.698, 2.09, 16.528], [4.021, 10.035, 16.776], [1.189, 0.674, 13.235], [1.579, 2.841, 13.638], [9.709, 4.814, 12.13], [5.481, 0.35, 17.292], [2.902, 10.454, 15.461], [0.706, 7.757, 15.962], [2.969, 3.246, 18.211], [8.434, 6.897, 11.686], [1.532, 5.208, 16.447], [5.007, 6.976, 18.44], [10.035, 8.501, 18.089], [8.181, 0.3, 19.628], [4.895, 9.122, 15.299], [1.348, 5.627, 19.882], [1.757, 6.41, 14.317], [6.393, 7.521, 15.42]]}, "run_times": ["melt and quench of 2 cells with the learned potential PET-MAD, 64 runs (165 atoms): 2,286 to 6,324 s each on 4 vCPUs (AMD EPYC, Intel Xeon).", "r²SCAN relaxation, 128 runs (165 atoms): 93 to 1,275 s each on 16 vCPUs (AMD EPYC, Intel Xeon).", "HSE06 single point, 4 runs (165 atoms): 415 to 929 s each on 16 vCPUs (AMD EPYC, Intel Xeon)."]}